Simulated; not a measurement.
{"material": "amorphous C₅₃Si₂₆N₁₄O₇ at 2.955 g/cm³", "nominal_atomic_percent": {"C": 53.0, "N": 14.0, "O": 7.0, "Si": 26.0}, "how_its_cells_were_made": "Learned potentials (NEPs) cooled 6 melts of about 100 atoms (starting temperature 4500 to 4800 K) at 10 to 40 K/ps, at the stated density. Of several coolings of each, the amorphous one of lowest energy was annealed by the learned potential PET-MAD. The amorphous ones were 3 from NEP89. VASP, in r²SCAN+rVV10 without spin, then relaxed each glass's atoms at 0 K. Springs hindered gas molecules from forming while it was hot, and O from bonding to C or H. The density is an input. So fast a quench leaves far more dangling bonds than a real film has, and the composition may really crystallise or unmix.", "cell": "Number 2 of 3. One cell's values scatter about the glass's.", "atoms_in_the_cell": {"C": 53, "N": 14, "O": 7, "Si": 26}, "structure": {"method": "A learned potential's quench, last relaxed in r²SCAN+rVV10 by our DFT code.", "cubic_cell_side_angstrom": 9.8, "positions_angstrom": {"C": [[5.93, 4.6, 9.77], [8.28, 5.59, 1.91], [8.68, 3.29, 0.98], [1.45, 8.9, 8.81], [3.39, 8.81, 5.2], [4.5, 4.76, 9.0], [5.89, 5.22, 1.38], [1.8, 5.84, 5.74], [2.39, 0.95, 6.11], [6.05, 2.95, 0.04], [1.41, 7.53, 9.45], [1.89, 6.92, 4.7], [2.71, 1.37, 9.17], [2.27, 9.69, 5.28], [8.85, 2.47, 3.37], [0.73, 6.3, 1.72], [1.61, 0.13, 1.12], [0.48, 9.3, 7.99], [8.73, 4.86, 0.69], [3.59, 1.06, 6.88], [1.16, 8.73, 3.26], [0.83, 7.57, 4.03], [0.34, 5.46, 0.48], [0.27, 6.46, 9.09], [3.17, 7.58, 4.59], [3.37, 5.31, 0.11], [6.5, 2.8, 2.45], [3.67, 5.55, 3.41], [3.39, 2.0, 7.99], [8.71, 4.57, 4.73], [5.43, 7.34, 4.16], [9.42, 3.7, 4.01], [7.88, 2.92, 2.28], [0.49, 5.66, 6.07], [6.89, 5.57, 2.26], [2.02, 1.18, 3.27], [2.07, 0.2, 9.54], [4.14, 6.87, 3.96], [1.29, 8.75, 1.82], [8.2, 6.99, 4.84], [5.58, 2.75, 1.42], [4.69, 9.27, 5.46], [2.99, 4.97, 6.28], [5.73, 8.49, 4.88], [9.26, 6.31, 2.52], [4.16, 2.99, 1.74], [4.79, 0.55, 6.44], [1.68, 9.77, 3.95], [1.2, 7.58, 1.14], [1.0, 3.91, 3.49], [9.36, 6.86, 3.88], [1.6, 1.36, 1.84], [9.21, 5.9, 5.08]], "N": [[8.55, 0.1, 5.66], [8.11, 9.55, 3.2], [7.06, 7.03, 9.04], [5.8, 3.19, 7.04], [7.3, 4.47, 4.89], [9.07, 8.59, 7.82], [3.64, 2.73, 4.45], [5.76, 5.86, 6.46], [6.75, 1.8, 5.01], [8.12, 4.74, 7.68], [1.1, 3.92, 8.24], [4.25, 7.36, 8.15], [7.77, 1.54, 7.87], [1.54, 2.12, 6.05]], "O": [[6.34, 8.45, 1.69], [6.7, 8.64, 7.12], [8.75, 8.39, 0.78], [3.86, 7.93, 1.02], [7.67, 0.76, 0.63], [5.41, 9.36, 9.34], [4.48, 0.38, 2.22]], "Si": [[7.73, 9.29, 1.66], [7.45, 8.53, 5.61], [1.93, 2.59, 4.42], [0.01, 5.15, 7.71], [1.81, 5.55, 3.16], [7.44, 5.36, 9.15], [5.83, 8.07, 8.36], [7.67, 2.1, 9.56], [6.22, 3.22, 4.24], [8.91, 0.42, 7.26], [4.17, 4.89, 1.78], [8.12, 0.99, 4.24], [1.74, 4.37, 9.78], [3.83, 1.68, 3.03], [2.24, 3.34, 7.13], [6.39, 1.61, 6.68], [4.38, 5.8, 7.38], [6.77, 4.58, 6.62], [4.19, 4.33, 4.8], [4.83, 3.04, 8.47], [0.32, 2.67, 2.04], [8.63, 7.66, 9.16], [4.99, 9.08, 1.12], [2.68, 2.48, 0.79], [3.27, 7.1, 9.55], [6.75, 6.12, 4.05]]}}, "density": {"method": "It's an input.", "g_per_cm3": 2.95}, "pressure": {"method": "The static pressure at that density, in r²SCAN+rVV10 by our DFT code.", "known_error": "It was within 1.5 GPa of VASP's in 19 films. It depends on the quench, and isn't a prediction of a deposited film's stress.", "gpa": 8.8}, "thermal_conductivity": {"method": "Calculated by the harmonic theory of Allen and Feldman, in r²SCAN+rVV10 without spin, by our plane-wave PAW DFT code. That relaxed the cell's atoms again at its volume, to 0.003 eV/Å, and found its force constants by perturbation theory, at 500 eV and the k-point (¼, ¼, ¼). They were interpolated to 4×4×4 wavevectors. The long-ranged forces of the Born charges are left out in this cell, where the filled and empty levels at that k-point, which may be a defect's, lie within 0.5 eV, and the levels there are smeared by 0.05 eV. A mode's diffusivity sums its couplings to the others by the heat flux, and we gave that sum's delta function a Gaussian's standard deviation of 2.2 meV, which is four spacings of the lower half of the modes. The modes have Bose–Einstein statistics, and the structure is frozen at every temperature. Anharmonicity, the long free paths of sound waves, any electrons' heat and a film's interfaces are left out.", "known_error": "It failed its check, and can read far too low. For 17 films of silicon nitride, silicon and carbon at room temperature, it gave a median 0.7 of the measured value, and 0.4 to 1.0 for eight in ten. It told them apart no better than one constant does. Hydrogenated silicon came out at a third of the measured value, and a bulk diamond-like carbon at under a tenth. Three carbon films read 0.8 to 1.5 at room temperature, and 0.4 to 0.9 at 100 K.", "cautions": ["Some of these results are doubtful; see the notes after them."], "at_300_k_w_per_m_k": 1.3, "along_x_y_and_z_at_300_k_w_per_m_k": [1.28, 1.26, 1.37], "by_temperature_w_per_m_k": {"100 K": 0.446, "150 K": 0.744, "200 K": 0.984, "250 K": 1.17, "300 K": 1.3, "400 K": 1.49, "500 K": 1.59, "600 K": 1.66}, "notes_on_the_results": {"cautions": ["In this cell, halving or doubling the Gaussian changes the value at 100 K by 18%."]}}, "notes_on_the_results": {"remarks": ["3 of the 6 melts ended with crystallites or stacked layers, and are left out."]}, "run_times": ["r²SCAN+rVV10 relaxation, perturbation theory and Allen–Feldman sums in our DFT code (100 atoms): 407 s on 16 vCPUs (Intel Xeon)."]}